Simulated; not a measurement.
{"formula": "YHfCo4", "space_group": "F-43m", "property": "optical response and colour of a metal", "method": {"name": "r²SCAN", "program": "dft", "known_error": "In our tests on 21 metals, its reflectance near 633 nm missed the measured one by 4 percentage points in the median, but by 19 to 28 in copper, TiN and AuAl₂, and in an earlier test by 38 in VN."}, "notes": ["The spectrum is that of independent particles, without local fields or spin–orbit coupling. The free electrons' damping isn't calculated, but taken as 0.1 eV. The transitions between bands are smeared by 0.1 eV, and their lifetimes, which would smooth peaks and dips, are left out.", "A reflectance is a flat surface's at normal incidence, and the colour is that of its mirror reflection in daylight. They and ε are means over polarisations. The film is free-standing and has that mean ε, and the sunlight is AM1.5G. The sphere is far smaller than the wavelength, and a value for a range is a mean over photon energy.", "These are the figures of the magnetic order that is given, and can change much with that order. The plasma energy and colour can be far off if the moments are false.", "The lowest plasmon is taken as the first energy at which ε₁ rises through zero with an ε₂ under 2, or under 5 if that zero is sharp. The strongest peak of energy loss can lie far higher. Over 8 eV ε₁ often grazes zero, so the plasmon can be many eV wide, and another zero could have counted. Its energy hasn't been tested against measurement.", "The remaining notes are on the crystal's structure and ground state.", "r²SCAN puts the magnetic metals Cr, Fe and Co too low in energy beside many of their compounds, so one that has been made can seem unstable, most of all where that element is among its competing phases.", "r²SCAN can give a metal moments that are too large, or that the real one lacks, and can choose the wrong order."], "structure": {"cell": {"a": 7.023}, "sites": [["Y", "4a", 0, 0, 0], ["Hf", "4c", 0.25, 0.25, 0.25], ["Co", "16e", 0.6244, 0.6244, 0.6244]], "relaxed_in": "r²SCAN", "starting_structure": "a calculated one from the Alexandria database"}, "values": {"unscreened_plasma_energy_of_free_electrons_eV": 3.45, "lowest_plasmon_eV": 15.32, "interband_onset_eV": null, "reflectance_percent": {"450 nm": 60, "550 nm": 61, "633 nm": 62, "650 nm": 61}, "permittivity_at_633_nm": {"ε1": 0.07, "ε2": 34}, "interband_ε2": {"0.5 eV": 40, "0.75 eV": 40, "1 eV": 50, "1.25 eV": 42, "1.5 eV": 32, "2 eV": 33, "3 eV": 18, "5 eV": 6.3}, "colour_CIELAB": {"L*": 82, "a*": 0, "b*": 1, "C*": 1}, "sunlight_absorbed_by_an_opaque_piece_percent": 39, "daylight_through_a_10_nm_film_percent": 15, "absorption_of_a_small_sphere_in_water_um2_per_um3": {"400 to 700 nm": 11, "700 to 1350 nm": 3.5}, "mean_interband_ε2_from_800_to_2500_nm": 42}, "ground_state": {"method": "r²SCAN", "program": "dft", "energy_above_hull_meV_per_atom": 98, "magnetic_order": "ferromagnetic"}, "notes_on_the_results": {"notes": ["The mean ε₁ first rises through zero at 0.48 eV, but with an ε₂ of 50 that is too damped to count as a plasmon. The lowest zero that is sharp, or has little loss, is the plasmon at 15.32 eV.", "Up to 8 eV, the mean ε₂ of the transitions between bands has a local peak of 53 at 1.0 eV. It is already over 1 at 0.3 eV, the lowest energy that is looked at, so no onset is given. A clear window, in which it stays under 1 just above the plasmon, is looked for only where the plasmon lies under 5 eV.", "The absorption of a small sphere of it in water has no strong, clear peak between 0.5 and 5 eV, but rises to 85 μm² per μm³ by 5 eV. The sphere's plasmon needs ε₁ near −3.5 and a small ε₂."]}, "run_times": {"this_property": ["r²SCAN single point with independent-particle optics (6 atoms, 1,024 k-points, 115 bands, k·p interpolation between the k-points, spin-polarised): 2.2 min on 4 vCPUs (AMD EPYC)."]}}